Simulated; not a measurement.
{"step": "Ni(CH3CH(CH2)CH3)(tmeda)Cl* → Ni(CH3C(CH2)CH3)(tmeda)Cl* + H*", "abbreviations": {"CH3CH(CH2)CH3": "isobutyl, C4H9", "tmeda": "tetramethylethylenediamine, C6H16N2"}, "face": "Ni₂Al₃(10-11)", "about": "Part of a network of reactions for the thermal atomic layer deposition of Ni2Al3 on itself. The slab was cut from the crystal at rev-vdW-DF2's lattice (a = 4.023, c = 4.895 Å), and is 8.5 Å thick, with its lowest 56% of atoms held and Al outermost. In rev-vdW-DF2 it had the lowest surface energy of 27 endings of 9 low-index faces that aren't polar, each in its smallest cell, at chemical potentials midway between those of the film's equilibria with its two neighbouring solids. In rev-vdW-DF2's tests of this slab with Cl, CO and an adatom, a finer k-mesh than the energies' moved an energy of adsorption by up to 0.01 eV (0.9%), a wider cell (where the site was the same) by 0.01 eV (0.9%), and more held layers by 0.04 eV (2.9%), where the percentages are of those energies' mean size.", "method": "Plane-wave PAW DFT in our DFT code. rev-vdW-DF2 made the structures and vibrations, from starts that learned potentials proposed, and r²SCAN+rVV10, optB88-vdW and RPBE are single points on those structures. optB88-vdW is close kin to rev-vdW-DF2, so their agreement shows little, and RPBE has no dispersion, so it binds large fragments too weakly. A star marks what is adsorbed. Each fragment is alone in its cell on a clean face, where a film that grows is crowded and rough. Energies are electronic, with no zero-point energy unless they say so. The slab is Al96Ni48, with its lowest 80 atoms held, in a cell of 1.93 nm² by 30 Å, with a dipole correction. Its k-mesh is 2×2 shifted for structures and 3×3 for energies, which are extrapolated from a Gaussian smearing of 0.2 eV. Each energy had a search for lower electronic states. rev-vdW-DF2's also tested for a magnet, and the other methods have spin only where it found one. Wavenumbers are with the slab held still, so by the reduced mass the stretch of a bond to one of its atoms is too low, by up to about half where that atom is much the lighter. Reactants and products are each at their lowest found, and apart, from runs that aren't among those timed here. Atoms count as bonded within 1.22 times the sum of their covalent radii plus 0.1 Å, and hollows of different stacking aren't told apart.", "search": "The learned potential PET-MAD began 18 scans and 40 guesses with the bonds half made, and refined the lowest, which it also tried at 24 other places. Another learned potential climbed from 32 copies of the lowest tops. DFT tried 3 of the lowest paths, and a lower one may exist. Moves between sites and conformers are taken to be faster than the step. One calculator jumped between all these structures, which is the likely cause of any warning on its trajectory's energy.", "known_errors": ["Against 15 barriers of small molecules on Ru, Rh, Ir and NiAl, derived from measurements (three are those of functionals that match molecular beams, one of them RPBE), the mean absolute error was 0.41 eV (46% of the mean size) in rev-vdW-DF2, 0.50 (55%) in r²SCAN+rVV10, 0.35 (39%) in optB88-vdW and 0.16 (18%) in RPBE. On average rev-vdW-DF2 put the 7 from the gas 0.56 eV (77%) too low, the 5 splittings on the surface 0.29 eV (31%) too low and the 3 recombinations 0.28 eV (22%) too high. In rev-vdW-DF2, 29 differences between them of over 0.2 eV (0.87 on average) were 58% off, and 86% had the right sign. So rev-vdW-DF2 missed our pass mark (0.2 eV and 25%, with differences under 50% off and 85% right in sign). RPBE met it. Trends between faces are barely tested. No measured case had a halogen, a precursor or a large ligand, or was on Mo or a silicide.", "In all 26 whole reactions that were checked against tabulated enthalpies (of metal halides, carbonyls and RuO₄), all four methods put the way from the gaseous precursor to the film too far uphill, by a mean 1.6 to 1.9 eV a molecule (47% to 57% of the mean size). Their spread doesn't show this error, and how it's shared among the steps is unknown.", "A random 162 steps were searched again on PET-MAD alone, about three times as hard and from another seed. In rev-vdW-DF2 its top was over 0.1 eV lower (about 14% of a typical barrier) in 24, and that much higher in 11. Only 10 of the lower ones were converged saddles that lead to the products, and those were at most 0.5 eV lower.", "As a test of the program alone, VASP made r²SCAN+rVV10 single points on the same structures for 1099 steps of smaller fragments without spin. Its barriers differed from our DFT code's by a mean 0.004 eV (0.6% of their mean size), and by at most 0.03."], "outcome": "The top is a saddle that was converged on DFT's forces, with a negative curvature along its mode. DFT relaxations from its two sides gave the structures before and after it. Those could stop at 0.05 eV/Å, so either may be a shelf and no true minimum.", "top_above_the_reactants_eV": {"rev-vdW-DF2": 0.82, "r²SCAN+rVV10": 0.97, "optB88-vdW": 0.79, "RPBE": 0.99, "range": "0.20 eV, 22% of their mean size (0.18 eV without RPBE)"}, "reaction_energy_eV": {"rev-vdW-DF2": -0.12, "r²SCAN+rVV10": 0.0, "optB88-vdW": -0.16, "RPBE": -0.32, "range": "0.32 eV, 213% of their mean size (0.16 eV without RPBE)", "signs": "too near zero to tell"}, "rates": {"about": "By transition-state theory, at kT/h over the highest in free energy of the top and the two sides, with no tunnelling, diffusion or count of equivalent paths. Where two fragments meet, a constant is per site, and is to be multiplied by both coverages. The adsorbate's atoms vibrate harmonically on a rigid slab, with imaginary modes and those under 50 cm⁻¹ raised to that, which understates the entropy of what is loosely bound.", "°C": [200, 300, 400], "forward": {"rev-vdW-DF2_zero_point_change_to_the_top_eV": -0.14, "rev-vdW-DF2_prefactor_over_the_top_at_300_°C_per_s": "7.8e+12", "log10_rate_constant_per_s": {"rev-vdW-DF2": [5.6, 6.9, 7.9], "r²SCAN+rVV10": [4.0, 5.6, 6.8], "optB88-vdW": [5.9, 7.2, 8.1], "RPBE": [3.7, 5.4, 6.6], "range": [2.2, 1.8, 1.5], "range_without_RPBE": [1.9, 1.6, 1.3]}}, "backward": {"rev-vdW-DF2_zero_point_change_to_the_top_eV": -0.05, "rev-vdW-DF2_prefactor_over_the_top_at_300_°C_per_s": "5.6e+12", "log10_rate_constant_per_s": {"rev-vdW-DF2": [3.2, 4.9, 6.1], "r²SCAN+rVV10": [2.9, 4.6, 5.9], "optB88-vdW": [3.0, 4.8, 6.0], "RPBE": [-0.7, 1.7, 3.4], "range": [3.9, 3.2, 2.7], "range_without_RPBE": [0.3, 0.3, 0.2]}}}, "in_rev-vdW-DF2": {"apart": {"Ni(CH3CH(CH2)CH3)(tmeda)Cl*": "C to 1 Al; Cl to 1 Al", "Ni(CH3C(CH2)CH3)(tmeda)Cl*": "Cl to 1 Al", "H*": "H to 1 Al"}, "along_the_path": {"before": {"eV_against_the_top_on_the_structures_mesh": -0.7, "parting_C5–H6_Å": 1.12, "bonded": "Cl to 1 Al"}, "top": {"eV_against_the_top_on_the_structures_mesh": 0.0, "parting_C5–H6_Å": 1.8, "bonded": "H to 1 Al; Cl to 1 Al"}, "after": {"eV_against_the_top_on_the_structures_mesh": -1.09, "parting_C5–H6_Å": 7.13, "bonded": "H to 1 Al; Cl to 1 Al"}}, "at_the_top": {"bonds_to_the_slab_Å": {"H6–Al(s)": [1.67], "Cl39–Al(s)": [2.37]}, "own_bonds_Å": {"Ni1–C2": 2.08, "C2–C5": 1.41, "C5–C7": 1.51, "C5–C11": 1.51, "Ni1–N19": 2.1, "C15–N19": 1.48, "N19–C20": 1.48, "N19–C24": 1.48, "C24–C27": 1.51, "Ni1–N30": 2.12, "C27–N30": 1.48, "N30–C31": 1.48, "N30–C35": 1.48, "Ni1–Cl39": 2.4}, "bader_charge_e": -0.9, "bader_charges_e": {"Ni1": 0.55, "C2": -0.21, "C5": 0.01, "C7": 0.03, "C11": 0.02, "C15": 0.3, "N19": -0.92, "C20": 0.29, "C24": 0.31, "C27": 0.32, "N30": -0.93, "C31": 0.31, "C35": 0.29, "Cl39": -0.79}, "work_function_eV": {"clean": 3.88, "with_it": 2.69}, "moment_of_the_cell_μB": 1.01, "largest_move_of_a_slab_atom_Å": 0.34, "wavenumbers_cm-1": "396i 33 44 49 53 64 74 84 88 103 115 132 147 156 161 189 198 199 205 212 217 221 225 247 265 276 281 287 302 372 387 389 406 432 440 453 468 578 583 674 707 757 776 786 816 919 925 933 953 974 986 993 1001 1008 1020 1027 1047 1075 1078 1106 1140 1163 1195 1223 1225 1241 1266 1267 1306 1334 1343 1354 1367 1372 1384 1386 1409 1411 1415 1417 1419 1421 1422 1426 1435 1440 1442 1444 1447 1448 1455 1458 1488 2798 2877 2879 2881 2884 2885 2895 2903 2909 2972 2975 2980 2982 2993 2998 3004 3008 3011 3016 3026 3032 3041 3050 3057", "structure_Å": "Ni1 0.00 0.00 3.59; C2 1.27 1.41 2.74; H3 0.71 2.34 2.57; H4 1.12 0.65 1.94; C5 2.57 1.56 3.25; H6 3.58 2.01 1.82; C7 3.47 0.39 3.55; H8 3.37 -0.41 2.81; H9 3.20 -0.04 4.53; H10 4.52 0.71 3.60; C11 2.89 2.82 4.02; H12 2.68 2.67 5.09; H13 2.30 3.68 3.66; H14 3.96 3.07 3.93; C15 -0.54 2.10 5.53; H16 -0.05 1.38 6.20; H17 -1.22 2.75 6.12; H18 0.23 2.72 5.07; N19 -1.29 1.40 4.47; C20 -1.89 2.40 3.58; H21 -1.11 3.03 3.14; H22 -2.43 1.89 2.76; H23 -2.60 3.05 4.13; C24 -2.39 0.58 5.06; H25 -3.07 0.32 4.24; H26 -2.96 1.18 5.80; C27 -1.84 -0.67 5.70; H28 -2.66 -1.28 6.12; H29 -1.16 -0.42 6.53; N30 -1.06 -1.45 4.71; C31 -0.17 -2.39 5.41; H32 0.55 -1.83 6.03; H33 -0.75 -3.07 6.06; H34 0.39 -2.99 4.68; C35 -1.97 -2.22 3.83; H36 -2.60 -2.91 4.43; H37 -1.38 -2.81 3.12; H38 -2.62 -1.55 3.26; Cl39 1.09 -1.79 2.41; Al(s) 3.95 1.80 0.20; Al(s) 1.75 -1.57 0.15"}}, "notes": ["Whatever has over nine atoms other than H is in a wider cell than the rest. Each energy is taken against its own cell's clean slab.", "Past the top further bonds part, to give Ni(CH3C(CH2)CH3)(tmeda)* + Cl* + H*, so the path doesn't end at the equation's products, and any backward rate follows only from detailed balance."], "doubts": ["Some of these results are doubtful; see the notes after them."], "notes_on_the_results": {"doubts": ["Ni(CH3CH(CH2)CH3)(tmeda)Cl* has a moment in r²SCAN+rVV10 that differs from rev-vdW-DF2's by over 2 μB, so that energy may include the slab's own magnetism.", "Ni(CH3C(CH2)CH3)(tmeda)Cl* has a moment in r²SCAN+rVV10 that differs from rev-vdW-DF2's by over 2 μB, so that energy may include the slab's own magnetism.", "Ni(CH3C(CH2)CH3)(tmeda)Cl* has a pose 1.04 eV lower in rev-vdW-DF2 that counts as broken, though its Ni–N distance is only 2.49 Å, so its energy depends on where a bond is taken to end.", "The top has a moment in r²SCAN+rVV10 that differs from rev-vdW-DF2's by over 2 μB, so that energy may include the slab's own magnetism."]}, "run_times": ["a search for a fragment's poses with the learned potential PET-MAD (183 atoms): 1,720 s on 16 vCPUs (AMD EPYC).", "a search for a step's saddles with the learned potential PET-MAD (183 atoms): 3,611 s on 16 vCPUs (AMD EPYC).", "rev-vdW-DF2 search for a saddle and its ends in our DFT code, with the learned potential PET-MAD choosing the steps (183 atoms): 13,233 s on 16 vCPUs (AMD EPYC).", "rev-vdW-DF2 relaxation of a slab in our DFT code (144 atoms): 128 s on 16 vCPUs (Intel Xeon).", "a run of our DFT code that needed more memory (144 atoms): 572 s on 16 vCPUs (Intel Xeon).", "rev-vdW-DF2 single point on a slab in our DFT code, with a search for lower electronic states, 2 runs (144 to 183 atoms): 270 to 515 s each on 32 vCPUs (AMD EPYC).", "r²SCAN+rVV10 single point on a slab in our DFT code, with a search for lower electronic states (144 atoms): 364 s on 16 vCPUs (Intel Xeon).", "optB88-vdW single point on a slab in our DFT code, with a search for lower electronic states (144 atoms): 301 s on 16 vCPUs (Intel Xeon).", "RPBE single point on a slab in our DFT code, with a search for lower electronic states (144 atoms): 268 s on 16 vCPUs (Intel Xeon).", "rev-vdW-DF2 single point on a slab in our DFT code, with a search for lower electronic states (144 atoms): 91 s on 16 vCPUs (Intel Xeon).", "searches for saddles and their ends with a learned potential, and not DFT (183 atoms): 26 s on one shared H100.", "r²SCAN+rVV10 single point on a slab in our DFT code, with a search for lower electronic states (183 atoms): 571 s on 32 vCPUs (AMD EPYC).", "optB88-vdW single point on a slab in our DFT code, with a search for lower electronic states (183 atoms): 196 s on 32 vCPUs (AMD EPYC).", "RPBE single point on a slab in our DFT code, with a search for lower electronic states (183 atoms): 161 s on 32 vCPUs (AMD EPYC).", "rev-vdW-DF2 force constants of an adsorbate by finite differences in our DFT code, 7 runs (183 atoms): 1,574 to 7,973 s each on 16 vCPUs (AMD EPYC, Intel Xeon)."]}